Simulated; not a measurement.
{"formula": "YInO3", "space_group": "P6_3cm", "property": "the electronic and static permittivities, Born charges and optical vibrations at Γ", "method": {"name": "the dielectric response, starting from the crystal as relaxed in HSE06", "program": "our DFT code", "run_in": "HSE06", "as_run": ["Our DFT code calculated the response to a field and the vibrations at Γ by perturbation theory in HSE06, for the relaxed crystal. The force constants come from a coarser k-mesh than usual, and are corrected by the change that r²SCAN shows between the two."], "by_quantity": ["birefringence: HSE06, of the electrons alone, at long wavelengths; in size", "refractive index: HSE06, of the electrons alone, at long wavelengths"], "in_general": "Perturbation theory gives the electronic permittivity and, except in most magnets, the Born charges. Where it can't take the ground state's functional, another stands in. Harmonic vibrations give the ions' part. Against measurements, r²SCAN's electronic permittivity was typically 5% off (HSE06's 2%), at worst 31% high or 66% low, and the top frequency 3%. Across 120 crystals, r²SCAN's static permittivity was typically 4% off below 20, and 21% above. Our DFT code gives the electrons' response and force constants. A repeat uses VASP. Our own scripts take slopes where runs give only forces or Berry phases, impose symmetry and sum rules, find the modes, and apply Gonze and Lee's formulas."}, "notes": ["Our DFT code calculated the response to a field and the vibrations at Γ by perturbation theory in HSE06, for the relaxed crystal. The force constants come from a coarser k-mesh than usual, and are corrected by the change that r²SCAN shows between the two."], "structure": {"cell": {"a": 6.278, "c": 12.247}, "sites": [["Y", "2a", 0, 0, 0], ["Y", "4b", "1/3", "2/3", 0.0349], ["In", "6c", 0.3334, 0, 0.2698], ["O", "2a", 0, 0, 0.3013], ["O", "4b", "1/3", "2/3", 0.2427], ["O", "6c", 0.3068, 0, 0.0987], ["O", "6c", 0.3613, 0, 0.4392]], "relaxed_in": "HSE06", "starting_structure": "a measured one from the Crystallography Open Database"}, "values": {"electronic_permittivity": 3.79, "static_permittivity": 12.7, "refractive_index": 1.946, "birefringence": 0.027, "lowest_optical_vibration_at_Γ_in_cm⁻¹": 77, "highest_vibration_at_Γ_without_the_longitudinal_shift_in_cm⁻¹": 647, "highest_vibration_at_Γ_with_the_longitudinal_shift_in_cm⁻¹": 659}, "notes_on_the_results": {"notes": ["Electronic permittivity ε∞, with the ions held: 3.75 in the plane of a and b and 3.86 along c, with a mean of 3.79. Well below the gap and above the vibrations, the mean gives a refractive index of 1.946, and the birefringence is 0.027, with the higher index for a field along c.", "Born charges in e, as means over directions, with their range over an element's sites: Y +3.71 to +3.72, In +3.11, O −2.34 to −2.17.", "Static permittivity, with the ions free and the cell held: 12.6 in the plane of a and b and 12.8 along c, with a mean of 12.7. Of the 8.87 that the ions add to the mean, 5.01 comes from the vibration at 284 cm⁻¹ (kinetic energy 81% O and 15% Y) and 0.80 from that at 331 cm⁻¹ (55% O and 38% In). The lowest vibration that adds 0.1 or more is at 154 cm⁻¹ (93% Y), and adds 0.28. The polar vibrations' mean frequency, weighted by what each adds and taken over inverse squares, is 274 cm⁻¹.", "Optical vibrations at Γ, without the longitudinal shift, run from 77 to 647 cm⁻¹, and number 87. The lowest one's kinetic energy is 66% In, 22% Y and 11% O, and the highest one's 90% O. With the field that a long polar wave brings, the highest frequency in any direction is 659 cm⁻¹, and that vibration's kinetic energy is 86% O."]}, "run_times": {"this_calculation": ["Our DFT code, HSE06 DFPT Γ-point phonons with their ground state (30 atoms, 18 k-points): 7.2 min on 32 vCPUs (Intel Xeon).", "Our DFT code, r²SCAN DFPT Γ-point phonons with their ground state, 2 runs (30 atoms): 49 s (18 k-points) and 92 s (75 k-points) on 16 vCPUs.", "Our DFT code, HSE06 single point (30 atoms, 18 k-points): 39 s on 16 vCPUs (Intel Xeon).", "Our DFT code, HSE06 DFPT permittivity and Born charges with their ground state (30 atoms, 18 k-points): 2.8 min on 32 vCPUs (AMD EPYC).", "Together these used 6.1 vCPU-hours."]}}